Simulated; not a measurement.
{"formula": "ScZrAl2", "space_group": "P4/mmm", "property": "optical response and colour of a metal", "method": {"name": "r²SCAN", "program": "dft", "known_error": "In our tests on 21 metals, its reflectance near 633 nm missed the measured one by 4 percentage points in the median, but by 19 to 28 in copper, TiN and AuAl₂, and in an earlier test by 38 in VN."}, "notes": ["The spectrum is that of independent particles, without local fields or spin–orbit coupling. The free electrons' damping isn't calculated, but taken as 0.1 eV. The transitions between bands are smeared by 0.1 eV, and their lifetimes, which would smooth peaks and dips, are left out.", "A reflectance is a flat surface's at normal incidence, and the colour is that of its mirror reflection in daylight. They and ε are means over polarisations. The film is free-standing and has that mean ε, and the sunlight is AM1.5G. The sphere is far smaller than the wavelength, and a value for a range is a mean over photon energy.", "These are the figures of the magnetic order that is given, and can change much with that order. The plasma energy and colour can be far off if the moments are false.", "The lowest plasmon is taken as the first energy at which ε₁ rises through zero with an ε₂ under 2, or under 5 if that zero is sharp. The strongest peak of energy loss can lie far higher. Over 8 eV ε₁ often grazes zero, so the plasmon can be many eV wide, and another zero could have counted. Its energy hasn't been tested against measurement."], "caution": "The crystal's structure or ground state is in some doubt; see the notes after the results.", "structure": {"cell": {"a": 3.035, "c": 8.38}, "sites": [["Sc", "1a", 0, 0, 0], ["Zr", "1b", 0, 0, 0.5], ["Al", "2h", 0.5, 0.5, 0.2511]], "relaxed_in": "r²SCAN", "starting_structure": "a calculated one from the Alexandria database"}, "values": {"unscreened_plasma_energy_of_free_electrons_eV": 4.33, "least_unscreened_plasma_energy_over_polarisations_eV": 3.77, "polarisation_of_plasmon_and_onset": "across c", "lowest_plasmon_eV": 15.51, "interband_onset_eV": null, "reflectance_percent": {"450 nm": 48, "550 nm": 50, "633 nm": 50, "650 nm": 50}, "permittivity_at_633_nm": {"ε1": 2.0, "ε2": 18}, "interband_ε2": {"0.5 eV": 34, "0.75 eV": 34, "1 eV": 28, "1.25 eV": 22, "1.5 eV": 19, "2 eV": 18, "3 eV": 14, "5 eV": 9.7}, "colour_CIELAB": {"L*": 76, "a*": -1, "b*": 2, "C*": 2}, "sunlight_absorbed_by_an_opaque_piece_percent": 45, "daylight_through_a_10_nm_film_percent": 26, "width_of_hyperbolic_range_eV": 0.0, "absorption_of_a_small_sphere_in_water_um2_per_um3": {"400 to 700 nm": 15, "700 to 1350 nm": 6.4}, "mean_interband_ε2_from_800_to_2500_nm": 27}, "ground_state": {"method": "r²SCAN", "program": "dft", "energy_above_hull_meV_per_atom": 39, "magnetic_order": "antiferromagnetic", "kind_of_order_is_decided_in_this_method": false}, "notes_on_the_results": {"notes": ["The free electrons' plasma energy is 4.33 eV (4.6 across c and 3.8 along c). The plasmon is given for light polarised across c, where the crystal conducts best. That polarisation's ε₁ first rises through zero at 1.41 eV, but with an ε₂ of 19 that is too damped to count as a plasmon. The lowest zero that is sharp, or has little loss, is the plasmon at 15.51 eV.", "For light polarised across c, the ε₂ of the transitions between bands is already over 1 at 0.3 eV, the lowest energy that is looked at, so no onset is given. A clear window, in which it stays under 1 just above the plasmon, is looked for only where the plasmon lies under 5 eV.", "The absorption of a small sphere of it in water has no strong, clear peak between 0.5 and 5 eV, but rises to 49 μm² per μm³ by 5 eV. The sphere's plasmon needs ε₁ near −3.5 and a small ε₂.", "From 5.57 eV to 6.43 eV, ε₁ is negative for one polarisation and positive for another, and that is the widest of several such stretches. But to count as hyperbolic it has to be larger in size than ε₂ in both, and no such range is 0.05 eV wide. Within that stretch it comes nearest at 6.12 eV, where ε is −4.2 + 8.3i across c and 1.1 + 8.4i along c.", "The remaining notes are on the crystal's structure and ground state.", "The magnetic order is undecided, since the lowest states are too close to rank with confidence. DFT often gives a metal weak moments that the real one lacks, so this one's may not be real."]}, "run_times": {"this_property": ["r²SCAN single point with independent-particle optics (8 atoms, 1,352 k-points, 97 bands, k·p interpolation between the k-points, spin-polarised): 83 s on 16 vCPUs (AMD EPYC)."]}}